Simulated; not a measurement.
{"formula": "Mg3Si2As4", "space_group": "C2/c", "property": "relaxed structure and formation energy", "method": {"name": "r²SCAN", "program": "dft", "known_error": "On compounds other than oxides and halides in our tests, it missed measured formation enthalpies by 0.06 eV per atom and volumes by 1.6% on average. Its competing phases and elements may have used any of our builds. Put on one zero, their energies agreed within 0.13 meV per atom in nine of ten, but about one magnetic run in fifty ended in another state."}, "notes": ["A learned potential took the relaxation's first steps, and DFT finished it. No distortion of lower symmetry was looked for, except any that an order of spins or orbitals brings, so the crystal may be unstable against one.", "The hull is built from a list of measured and predicted phases of these elements, in the same method. Most of those were relaxed by a learned potential and then loosely by DFT, which in a few left the potential's cell as it was.", "A label such as Mg1 counts that element's sites, in the structure's order.", "The formation energy is relative to hcp Mg, diamond Si and black As (not its usual form).", "Our list of phases has no other structure of this formula, so none was compared."], "structure": {"cell": {"a": 8.523, "b": 15.453, "c": 6.659, "beta": 122.87}, "sites": [["Mg", "4e", 0, 0.0562, 0.25], ["Mg", "4e", 0, 0.3248, 0.25], ["Mg", "4e", 0, 0.5636, 0.25], ["Si", "8f", 0.1605, 0.1764, 0.8474], ["As", "8f", 0.2468, 0.3073, 0.7474], ["As", "8f", 0.2479, 0.4448, 0.2619]], "relaxed_in": "r²SCAN", "before_relaxation": {"source": "a guess, made by putting other elements into another crystal's structure, and relaxing or resizing it with learned potentials", "space_group": "C2/c", "cell": {"a": 8.482, "b": 15.492, "c": 6.689, "beta": 122.84}, "sites": [["Mg", "4e", 0, 0.0558, 0.25], ["Mg", "4e", 0, 0.3225, 0.25], ["Mg", "4e", 0, 0.5615, 0.25], ["Si", "8f", 0.1608, 0.1768, 0.8482], ["As", "8f", 0.2465, 0.3081, 0.7464], ["As", "8f", 0.2471, 0.4439, 0.261]]}}, "values": {"formation_energy_eV_per_atom": -0.423, "energy_above_hull_meV_per_atom": 79, "cohesive_energy_eV_per_atom": 3.31, "band_gap_eV": 1.04, "gap_is_direct": false, "least_direct_gap_eV": 1.21, "density_g_per_cm3": 3.87, "volume_Å3_per_atom": 20.46, "magnetic_order": "none", "dimensions_of_bonding": 3, "is_polar": false, "nearest_neighbours_Å": {"Si–As": 2.29, "Mg–As": 2.76}, "neighbours": {"Mg1": "6 As (2 at 2.76, 2 at 2.79 and 2 at 3.01 Å) [MgAs₆ octahedron, angles 83 to 104°]", "Mg2": "6 As (2 at 2.78, 2 at 2.81 and 2 at 2.96 Å) [MgAs₆ octahedron, angles 81 to 100°]", "Mg3": "6 As (2 at 2.77, 2 at 2.88 and 2 at 2.91 Å) [MgAs₆ octahedron, angles 83 to 97°]", "Si": "3 As (1 at 2.29, 1 at 2.37 and 1 at 2.38 Å) and 1 Si at 2.31 Å [SiAs₃, with angles of 105, 113 and 119°]", "As1": "2 Si at 2.37 and 2.38 Å (75° apart) and 4 Mg at 2.81 to 3.01 Å", "As2": "1 Si at 2.29 Å and 5 Mg at 2.76 to 2.88 Å"}, "shortest_distances_of_other_pairs_Å": {"Mg–Si": 3.19, "Mg–Mg": 3.69}, "lowest_mixture_of_other_formulas": [{"formula": "MgSiAs2", "space_group": "I-42d", "share_of_atoms": 0.667, "formation_energy_eV_per_atom": -0.421, "structure_is_from": "the Materials Project"}, {"formula": "Mg3As2", "space_group": "Ia-3", "share_of_atoms": 0.278, "formation_energy_eV_per_atom": -0.794, "structure_is_from": "the Materials Project"}, {"formula": "Si", "share_of_atoms": 0.056}], "energy_above_that_mixture_meV_per_atom": 79}, "notes_on_the_results": {"notes": ["Through its 6 As, Mg1 shares edges with 9 Mg, and corners with 4 Mg (Mg–As–Mg 175 to 176°) and 8 Si. Through its 6 As, Mg2 shares edges with 8 Mg and 2 Si, and corners with 4 Mg (Mg–As–Mg 175 to 179°) and 6 Si. Through its 6 As, Mg3 shares edges with 9 Mg and 2 Si, and corners with 4 Mg (Mg–As–Mg 176 to 179°) and 4 Si. Through its 3 As, Si shares edges with 2 Mg and 1 Si, and corners with 9 Mg.", "The relaxed crystal is itself among the listed phases, one built by analogy with a form of Sr₃Si₂As₄.", "No moments survive from a start with parallel spins.", "The band gap is indirect, from a point near k = (0.2, 1, 0.19) to a point near k = (0.5, 0, −0.25). The least direct gap lies at a point near k = (0.55, 0, −0.25). Here k is in the reciprocal axes of the conventional cell.", "At its size, the gap in r²SCAN is typically 20 to 40% too narrow, by our tests, and can be under half the real one."]}, "run_times": {"relaxation_and_ground_state": ["The learned potential PET-MAD, first guess at the structure, which DFT may not use (18 atoms): 13 s on 4 vCPUs (AMD EPYC).", "r²SCAN single point (18 atoms, 36 k-points, spin-polarised): 25 s on 4 vCPUs (AMD EPYC).", "r²SCAN single point (18 atoms, 120 k-points): 12 s on 16 vCPUs (AMD EPYC).", "r²SCAN relaxation (18 atoms, 36 k-points, 6 steps): 6 s on 16 vCPUs (AMD EPYC).", "r²SCAN single point with band energies, 6 runs (18 atoms, 36 k-points): from 9 s (bands at 34 k-points) to 16 s (bands at 91 k-points) on 16 vCPUs, summing to 77 s.", "Together these used 28 vCPU-minutes."]}}